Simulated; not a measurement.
{"formula": "La3ZnN", "space_group": "R-3c", "property": "electric field gradients and quadrupole couplings", "method": {"name": "r²SCAN+rVV10", "program": "dft", "known_error": "In our tests on 74 crystals, 83 quadrupole couplings of various elements lay typically 10% from the measured ones, and within 25% four times in five, though small ones can be far off."}, "notes": ["The gradients are for atoms at rest. Vzz is the tensor's principal value of largest size. A coupling is the size of eQVzz/h, for the isotope's tabulated quadrupole moment Q (Stone, IAEA, INDC(NDS)-0833, 2021)."], "caution": "Some of these results are doubtful; see the notes after them.", "structure": {"cell": {"a": 7.103, "c": 17.505}, "sites": [["La", "18e", 0.4289, 0, 0.25], ["Zn", "6a", 0, 0, 0.25], ["N", "6b", 0, 0, 0]], "relaxed_in": "r²SCAN+rVV10", "starting_structure": "a calculated one from the Alexandria database"}, "values": {"sites": {"La": {"Vzz_1e21_V_per_m2": -23.6, "asymmetry": 0.08, "isotope": "139La", "quadrupole_coupling_size_MHz": 118, "highest_NQR_line_MHz": 25.2}, "Zn": {"Vzz_1e21_V_per_m2": -2.53, "asymmetry": 0.0, "isotope": "67Zn", "quadrupole_coupling_size_MHz": 7.46, "highest_NQR_line_MHz": 2.24}, "N": {"Vzz_1e21_V_per_m2": 0.43, "asymmetry": 0.0, "Vzz_axis": "along c", "isotope": "14N", "quadrupole_coupling_size_MHz": 0.211, "highest_NQR_line_MHz": 0.158}}}, "ground_state": {"method": "r²SCAN+rVV10", "program": "dft", "energy_above_hull_meV_per_atom": 0, "magnetic_order": "none"}, "notes_on_the_results": {"notes": ["By Löwdin's projections, N's p orbital along the axis of Vzz holds 1.36 electrons, and the two across it 1.38 each on average. These counts move charge from anions to cations, so they compare only between sites with like neighbours, and to about 0.03 electron. In our tests an imbalance of under 0.2 electron followed the gradient poorly.", "At La and Zn, a coarser mesh of k-points may change the gradient by up to a quarter, or by 0.04 × 10²¹ V/m² where it is small."]}, "run_times": {"this_property": ["r²SCAN+rVV10 single point with electric field gradients, 2 runs (10 atoms): 11 s (9×9×9 k-mesh) and 22 s (12×12×12 k-mesh) on 16 vCPUs (AMD EPYC).", "r²SCAN+rVV10 single point (10 atoms, 7×7×7 k-mesh): 29 s on 4 vCPUs (AMD EPYC).", "Together these used 11 vCPU-minutes."]}}